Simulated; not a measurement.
{"formula": "Y2GeO5", "space_group": "C2/c", "property": "vacancy", "of": {"defect": "O vacancy", "site": ["O", "8f", 0.0841, 0.4958, 0.1344], "charge": 0}, "method": {"name": "r²SCAN supercell, relaxed in a fixed cell", "program": "dft", "known_error": "In 25 pure metals the vacancy's energy was 0.3 eV from the measured one on average and up to 1.1 eV off, and O's in twelve oxides 0.8 eV and up to 1.9; no alloy or metallic compound was checked, and of magnetic compounds only two oxides, whose O vacancies were 0.3 and 0.9 eV too high."}, "notes": ["It is in a supercell of 96 atoms that repeats every 10.5 Å.", "In the compound the chemical potential of O is at most its element's, and wherever it is lower, the vacancy costs less by as much.", "Only the neutral defect was calculated, though in a crystal with a gap a charged one may cost less.", "An element's sites are numbered in the order in which the structure lists them.", "The remaining notes are on the crystal's structure and ground state.", "The gap in r²SCAN is typically 20 to 30% too narrow, by our tests."], "structure": {"cell": {"a": 14.874, "b": 6.837, "c": 10.466, "beta": 121.89}, "sites": [["Y", "8f", 0.0351, 0.2422, 0.4648], ["Y", "8f", 0.1376, 0.1281, 0.837], ["Ge", "8f", 0.1847, 0.4056, 0.3086], ["O", "8f", 0.0168, 0.0973, 0.8973], ["O", "8f", 0.0841, 0.4958, 0.1344], ["O", "8f", 0.1167, 0.2028, 0.3232], ["O", "8f", 0.1965, 0.1541, 0.6757], ["O", "8f", 0.2042, 0.4259, 0.9461]], "relaxed_in": "r²SCAN", "starting_structure": "a measured one from the Crystallography Open Database"}, "values": {"formation_energy_with_its_atom_put_in_its_element_eV": 4.14, "the_same_with_no_atom_moved_eV": 5.01, "element_as": "O₂ molecules", "change_of_net_moment_muB": 0.0}, "ground_state": {"method": "r²SCAN", "program": "dft", "energy_above_hull_meV_per_atom": 0, "magnetic_order": "none"}, "notes_on_the_results": {"notes": ["Of the sites that DFT relaxed, the cheapest is O2.", "Relaxing moves the nearest atom, Ge, by 0.33 Å inwards.", "The crystal's gap in r²SCAN is 4.82 eV, and the vacancy leaves 2.0 electrons in it, about 1.4 eV above the valence band.", "A learned potential (PET-OMat) gave DFT its first guesses, and found no other low minimum by pushing the atoms around this vacancy. From the undistorted crystal, DFT reached the same energy. Also relaxed: O4, 0.01 eV higher (its largest move is Ge's 0.28 Å and its highest filled level lies about 1.1 eV above the valence band); O5, 0.09 eV higher (its largest move is Ge's 0.36 Å and its highest filled level lies about 1.2 eV above the valence band); O3, 0.44 eV higher (its largest move is Ge's 0.39 Å and its highest filled level lies about 1.2 eV above the valence band). A further site was relaxed only with that potential, which puts O1 higher, though it can misrank them."]}, "run_times": {"this_property": ["The learned potential PET-OMat, relaxations of a supercell with a vacancy (95 atoms, 5 defect positions): 3.1 min on 16 vCPUs (AMD EPYC).", "r²SCAN relaxation in a fixed cell, 8 runs (4 k-points): from 31 s (95 atoms, 6 steps) to 49 s (95 atoms, 7 steps) on 16 vCPUs (AMD EPYC), summing to 5.2 min.", "r²SCAN single point, 22 runs: from 13 s (32 atoms, 48 k-points) to 3.4 min (95 atoms, 16 k-points) on 16 vCPUs, summing to 18 min.", "r²SCAN single point (32 atoms, 12 k-points): 10 s on 4 vCPUs (AMD EPYC).", "Together these used 6.9 vCPU-hours.", "Its runs, timed or not, include those on the perfect crystal, but not any shared ones behind its element's energy."]}}